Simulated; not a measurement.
{"formula": "Bi2OS2", "space_group": "P4/nmm", "property": "point defect", "of": {"defect": "interstitial H"}, "method": {"name": "DD-RSH-CAM supercell at one k-point, with the atoms held where r²SCAN+rVV10 left them after a search in PBEsol, and corrected for its size", "program": "VASP 6.6.1, with our DFT code for the band gap and the permittivities, and pydefect 0.10.1 for the correction", "known_error": "Hydrogen's levels were 0.13 eV from measured ones on average in eight semiconductors."}, "notes": ["Only its likeliest places were calculated, so a lower one may have been missed. Only the nearest neighbours are listed, so longer bonds may be left out.", "The remaining notes are on the crystal's structure and ground state.", "The ground state's two gaps alone don't show whether spin–orbit coupling has inverted the bands.", "Without spin–orbit coupling, the gap in r²SCAN+rVV10 of a compound of Pb, Bi or Po can be far wider than the real one, as it is in PbTe and Bi₂Te₃.", "With spin–orbit coupling a gap in r²SCAN+rVV10 is usually too narrow, unless the bands are inverted, so it needn't be nearer the real one than the gap without."], "caution": "Some of these results are doubtful; see the notes after them.", "values": {"host_band_gap_eV": 1.17, "stable_charges": [1, 0], "transition_levels": [{"charges": "+1/0", "above_valence_band_eV": 1.17, "below_conduction_band_eV": 0.0, "kind": "shallow donor"}]}, "structure": {"origin_choice": 2, "cell": {"a": 3.948, "c": 13.913}, "sites": [["Bi", "2c", 0.25, 0.25, 0.0898], ["Bi", "2c", 0.25, 0.25, 0.6331], ["O", "2a", 0.75, 0.25, 0], ["S", "2c", 0.25, 0.25, 0.3924], ["S", "2c", 0.25, 0.25, 0.8129]], "relaxed_in": "r²SCAN+rVV10", "starting_structure": "a calculated one from the Materials Project"}, "ground_state": {"method": "r²SCAN+rVV10", "program": "our DFT code", "energy_above_hull_meV_per_atom": 0, "magnetic_order": "none"}, "notes_on_the_results": {"notes": ["Charges from +1 to −1 were calculated, in a supercell of 80 atoms whose images lie 11.2 Å apart. There, at one mean-value k-point, away from Γ, VASP relaxed eleven defect structures with PBEsol, and then, with r²SCAN+rVV10, the best at each charge that the defect held. A relaxation stops, often at its first step in the second functional, once it is predicted to gain under 4 meV more in the first or 8 meV in the second, and that gain is counted. One that runs out of steps may have up to 50 meV left. The size correction (after Kumagai and Oba) uses a static permittivity of 27 to over 200 by axis.", "VASP then ran DD-RSH-CAM on two of the defect's structures and on the perfect cell, with the atoms held. Those are the states that were stable in r²SCAN or might become so, and the hybrid hasn't tested any other charge. The valence-band top is the perfect cell's highest level, moved by r²SCAN's step from its k-point to the true top, and the gap of 1.2 eV is DD-RSH-CAM's by our DFT code. These values leave out spin–orbit coupling, which narrows the ground state's gap by 0.59 eV. DD-RSH-CAM's share of exact exchange falls from 100% at short range to 7% at long range, which is the inverse of the crystal's electronic permittivity, and is half way between at 0.4 Å.", "As the Fermi level rises through the gap, the defect's charge goes from +1 to 0. (+1/0) is shallow: no deeper state of its electron was found, and a hydrogen-like model with a calculated band mass of 0.28 free-electron masses binds it by under 0.01 eV. No negative state was found to be stable in the gap.", "Counting from the valence-band top, the study from r²SCAN+rVV10's energies, in HSE06's gap of 1.3 eV, has (+1/0) shallow, under 0.01 eV from the conduction-band bottom by a hydrogen-like model.", "At a charge of +1, it has 1 O at 0.99 Å.", "In DD-RSH-CAM some of the charge is in a band at a charge of 0, so that state is left out.", "These further numbers aren't settled. A state at a charge of 0 isn't counted, since some of the charge is in a band. If it is counted, then by DD-RSH-CAM's own states, at +1 and 0, (+1/0) lies 0.65 eV inside the conduction band. The energy of so spread an electron depends on the cell. At its one k-point, the perfect crystal's lowest empty level lies 0.73 eV above the conduction-band bottom, and the electron gains up to 0.12 eV by exchange with itself.", "A shallow level's depth isn't the hybrid's own, since the model takes its mass and permittivity from the study in r²SCAN. In our tests on nine oxides of Zn, Cd or main-group metals, DD-RSH-CAM's gap was always wider than the measured one, by 0.7 eV on average. So this gap may be too wide, and levels may lie nearer one edge or both than is given."]}, "run_times": {"this_property": ["Our DFT code, r²SCAN DFPT permittivity and Born charges with their ground state (10 atoms, 128 k-points, 672-point k-mesh for the field's response in a reduced basis): 7.5 min on 16 vCPUs (AMD EPYC).", "Our DFT code, RPA@r²SCAN dielectric matrix at one q-point with its ground state (10 atoms, 4 k-points, 905 empty bands, 150 eV screening cutoff): 28 s on 16 vCPUs (Intel Xeon).", "Our DFT code, DD-RSH-CAM single point (10 atoms, 98 k-points): 39 s on 16 vCPUs (Intel Xeon).", "Our DFT code, DD-RSH-CAM's screened stand-in single point with band energies (10 atoms, 98 k-points, bands at 2 k-points): 58 s on 16 vCPUs (Intel Xeon).", "Our DFT code, r²SCAN single point, 2 runs (10 atoms): 5 s (50 k-points) and 6 s (196 k-points) on 4 vCPUs.", "Our DFT code, r²SCAN single point with band energies, 7 runs (10 atoms): from 5 s (50 k-points, bands at 7 k-points) to 9 s (50 k-points, bands at 10 k-points) on 4 vCPUs, summing to 52 s.", "Our DFT code, HSE06 single point with band energies (10 atoms, 98 k-points, bands at 2 k-points): 31 s on 16 vCPUs (AMD EPYC).", "Our DFT code, r²SCAN DFPT Γ-point phonons, permittivity and Born charges with their ground state (10 atoms, 128 k-points, 672-point k-mesh for the field's response in a reduced basis): 4.5 min on 16 vCPUs (AMD EPYC).", "Our DFT code, r²SCAN DFPT Γ-point phonons with their ground state (10 atoms, 400 k-points): 4.0 min on 16 vCPUs (AMD EPYC).", "pydefect, finite-size charge corrections, 12 runs: 3 to 5 s each on 4 vCPUs (AMD EPYC), summing to 49 s.", "Its runs, timed or not, include those on the perfect crystal, and the semilocal search for the defect's structures."]}}